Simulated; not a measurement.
{"formula": "CaCr2Al10", "space_group": "P4/nmm", "property": "surface energy and work function", "of": {"face": "(2 1 0)", "termination": "Al (out of 4 Al), with Cr (out of CrAl) at 0.41 Å, Al (out of CrAl) at 0.52 Å, 3 Al (out of 4 Al) at 0.94 Å and 2 Al at 1.26 Å beneath it as cut"}, "method": {"name": "r²SCAN on a slab", "program": "dft", "known_error": "In our r²SCAN tests on four faces of Fe and Ni, work functions were 0.25 to 1.0 eV too low, and Fe's mean surface energy matched measurement; other magnets' are untested."}, "notes": ["The slab was started in the crystal's magnetic order, and no other was tried at the face.", "The surface stress is rough: in our test on one face of a metal, it went from 0.8 to 1.9 N/m with the mesh and the thickness.", "The moments are sizes, for each element's outermost atoms, however deep those lie. Each is within a sphere whose radius is about 0.4 of its atom's shortest bond, so a change in that bond at the face changes the value by that alone.", "The cut isn't flat, but goes round some atoms.", "The cut breaks 29.4 Al–Al (2.64 to 3.17 Å), 10.7 Cr–Al (2.56 to 2.78 Å), 9.4 Ca–Al (3.18 to 3.58 Å) and 4.0 Ca–Cr (3.37 to 3.61 Å) bonds per nm², for the two new faces together.", "The slab is bare and stoichiometric. A learned potential (PET-OMat) chose its cut and starting positions, from which r²SCAN relaxed it. A reconstruction may have been missed, and no other thickness was tried.", "The remaining notes are on the crystal's structure and ground state.", "r²SCAN puts the magnetic metals Cr, Fe and Co too low in energy beside many of their compounds, so one that has been made can seem unstable, most of all where that element is among its competing phases.", "r²SCAN can give a metal moments that are too large, or that the real one lacks, and can choose the wrong order."], "caution": "Some of these results are doubtful; see the notes after them.", "structure": {"origin_choice": 2, "cell": {"a": 12.91, "c": 5.185}, "sites": [["Ca", "2a", 0.75, 0.25, 0], ["Ca", "2c", 0.25, 0.25, 0.4873], ["Cr", "8i", 0.25, 0.5091, 0.7501], ["Al", "8g", 0.0753, 0.9247, 0], ["Al", "8h", 0.136, 0.864, 0.5], ["Al", "8i", 0.25, 0.0085, 0.2523], ["Al", "8j", 0.0758, 0.0758, 0.5183], ["Al", "8j", 0.1397, 0.1397, 0.9748]], "relaxed_in": "r²SCAN", "starting_structure": "a calculated one from the Materials Project", "slab": {"atoms": 104, "thickness_A": 11.5, "surface_cell": {"a": 5.19, "b": 28.87, "gamma": 90.0}}}, "values": {"surface_energy_J_per_m2": 1.27, "work_function_eV": 4.19, "tensile_surface_stress_averaged_over_directions_N_per_m": 0.7, "outer_atoms_move_out_from_slab_middle_A": {"Al": -0.23}, "moment_within_spheres_of_topmost_atoms_μB": {"Cr": 3.29}, "their_moment_within_spheres_in_the_crystal_μB": {"Cr": 2.4}}, "ground_state": {"method": "r²SCAN", "program": "dft", "energy_above_hull_meV_per_atom": 16, "magnetic_order": "antiferromagnetic"}, "notes_on_the_results": {"notes": ["Another cut of this face gives 1.29 J/m², as the mean of its two sides.", "Another cut of this face, which the learned potential puts about as low or lower, wasn't calculated to the end or failed a check.", "The remaining notes are on the crystal's structure and ground state.", "Against the structure on which the magnetic orders were first compared, the lowest one's relaxation shifts atoms by up to 0.06 Å."]}, "run_times": {"this_property": ["The learned potential PET-OMat, first guess at the structure, which DFT may not use (52 atoms): 9 s on 4 vCPUs (AMD EPYC).", "The learned potential PET-OMat, screening and relaxations of candidate slabs, 5 runs: from 9 s (at most 96 atoms) to 5.7 min (at most 200 atoms, 8 faces) on 16 vCPUs (AMD EPYC), summing to 10 min.", "r²SCAN relaxation in a fixed cell, 6 runs (spin-polarised, cell with vacuum): from 78 s (52 atoms, 21 k-points, 4 steps) to 8.0 min (104 atoms, 14 k-points, 7 steps) on 16 vCPUs (AMD EPYC), summing to 25 min.", "r²SCAN single point, 9 runs (spin-polarised): from 1.8 min (52 atoms, 55 k-points, cell with vacuum) to 7.0 min (104 atoms, 22 k-points, cell with vacuum) on 16 vCPUs (AMD EPYC), summing to 34 min.", "Together these used 19 vCPU-hours.", "These runs were for 6 cuts of its faces together."]}}